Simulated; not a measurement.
{"formula": "SiC", "crystal": "4H-SiC", "space_group": "P6_3mc", "property": "how much a point defect lowers the lattice thermal conductivity", "of": {"defect": "Li on C's site", "site": "2a (0, 0, 0.1874)", "charge": -1, "unpaired_electrons": 0, "guest's_distance_from_that_site_in_r²SCAN_Å": 1.46, "masses_amu": {"Li": 6.9, "C": 12.0}, "1e20_per_cm3_as_percent_of_the_atoms": 0.1}, "series": ["Defects on C's site in 4H-SiC, at a charge of −1, as scatterers of heat", "Li on C's site in 4H-SiC, at each charge, as a scatterer of heat", "Li on C's site in different crystals, at a charge of −1, as a scatterer of heat"], "method": {"programs": "VASP 6.6.1 for the forces, phono3py 4.13 for three-phonon scattering and the Boltzmann equation, FourPhonon 1.3 for four-phonon scattering, and our own scripts for the sum over the three lowest branches, isotope scattering (by Tamura's formula), relaxations, force constants and T-matrix", "steps": ["The defect's spin and starting structure were taken from a separate search of ours in VASP, among several structures. By that search's energies in r²SCAN, set against HSE06's band edges, this is its stable charge for Fermi levels from 2.27 to 3.14 eV above the valence-band top, in a gap of 3.14 eV.", "It was relaxed in r²SCAN in supercells of 72 and 256 sites, and from r²SCAN's structure in HSE06 and in PBEsol in 72, each at that method's own lattice constants, in a uniform background charge. Since one k-point can distort a defect in the small supercell, r²SCAN relaxed it there with 3 symmetric ones, and the force that one alone then leaves was taken out of the other two methods' relaxations. Its distances and stretching constants are given for the large supercell in r²SCAN, and for the small one in the other two.", "In each of those, force constants were calculated for the guest and its first neighbours, and for any far-moved or spin-bearing atoms and their neighbours, by moves of ±0.02 Å, with symmetry used for equivalent atoms. In r²SCAN's small supercell that was done for the nearest 21 atoms, out to about the second neighbours, and every method takes the outer ones' part from there. HSE06 and PBEsol take the change from the small supercell to the large one from r²SCAN. Further out, to about 8 Å, the change in the force constants comes from the defect's strain and the pure crystal's third-order constants.", "Each phonon's rate of scattering is the T-matrix's, which holds to all orders for one defect in an endless crystal (after Mingo and others, 2010). It's averaged over the defect's orientations, multiplied by the concentration, and added to the phonon's other rates. A rate that is given for a frequency is a weighted mean over the phonons within about 12% of it, each scaled to it as the fourth power (or within about 20% and as the square, for the pure crystal's). So near a sharp resonance it can be far from the rate at that very frequency. Mass and bonds interfere, so their separate parts don't add up to the whole. A resonance here is a frequency at which one scattering channel's phase shift rises through an odd multiple of π/2, where that channel scatters as strongly as it can. It may be sharp or very broad, and is counted only if the shift goes on by at least 0.1π before it falls back. The shifts are found with the crystal's spectrum smoothed over about 0.2% of its highest frequency, so a resonance that needs a sharper feature of that spectrum, such as a flat band's edge, isn't counted. In 200 tests on coarser grids of frequencies and wavevectors, 96% gave the same result within 3%. In the others the lowest resonance moved by up to 60%, or was found on only one grid.", "The pure crystal was relaxed in each method, at 0 K and with no thermal expansion. HSE06's was relaxed in r²SCAN with the hybrid's change in the forces and stress added, as found in a supercell of 72 atoms.", "Its harmonic force constants come from moving each atom by ±0.02 Å, in r²SCAN in a supercell of 256 atoms. HSE06's and PBEsol's are those, plus the method's own difference from r²SCAN in 72 atoms. Each supercell has one k-point, away from Γ, and a cutoff of 420 eV. The dipoles' long-range part has VASP's Born charges in PBEsol, and the electronic permittivity in r²SCAN from our DFT code. It's multiplied by 1.02 in HSE06 and 0.92 in PBEsol, as fitted to their distant force constants.", "Its third- and fourth-order constants were fitted to the forces in small, randomly shaken supercells, in r²SCAN and in PBEsol. HSE06 has no fit of its own. It takes r²SCAN's, with the third order multiplied by 1.03, the ratio of the two methods' cubic forces in one shaken supercell.", "The conductivity is the lattice's alone, with three-phonon, four-phonon and natural isotope scattering, and is a mean over directions unless one is named. Relaxation times were summed over a mesh of 3,703 wavevectors, except in the three lowest branches, which our own script summed over 6,000 distinct ones that crowd towards Γ. There the three- and four-phonon rates are interpolated, with the three-phonon ones near Γ calculated on meshes two and four times as fine. For longer waves than were calculated, both are taken to fall as the square of the frequency. What the full solution of the Boltzmann equation adds to the relaxation times' result was taken from a mesh of 1,125 wavevectors, and the tunnelling between branches was added."], "known_error": "This method missed our pass mark against measurements at 300 K. For 11 impurities that give few free carriers, r²SCAN's added thermal resistivity is typically off by a factor of 1.6, either way, where the mark was 1.5. The worst three are off by 2.5 to 3, and the conductivity itself typically by 22%. Of 21 pairs of their samples that differ clearly, 15 are in the right order. A twelfth impurity gave no result. It's much worse for dopants that give free carriers. For five in Si, 3C-SiC and GaN, the measured added resistivity is typically four times r²SCAN's, and can be far more, probably because the carriers' own scattering is left out. So these values aren't those of a crystal with that many free carriers. The change in the force constants is cut off beyond the nearest atoms, in every method alike. Against r²SCAN's own forces for a frozen sound wave, on ten dopants, that put the bonds' part of the scattering off by about 10% in the middle of the acoustic band, and by a typical factor of 1.5 (2.7 at worst) at the lowest frequencies tested, either way. Against published calculations of 12 defects, r²SCAN's added resistivity is within 40% for nine. For three shallow dopants it's about two to four times smaller than theirs, which we haven't explained."}, "results": {"r²SCAN": {"mean_conductivity_at_300_K_without_free_carriers_W_per_m_K": {"pure": 412, "1e17 per cm³": 411, "1e18 per cm³": 402, "1e19 per cm³": 339, "1e20 per cm³": 187, "1e21 per cm³": 70.7}, "defects_per_cm3_that_lower_it_by": {"a tenth": 4.7e+18, "half": 7.5e+19}, "with_1e20_defects_per_cm3": {"fall_at_300_K_percent": 55, "added_thermal_resistivity_at_300_K_m_K_per_kW": 2.9, "conductivity_at_300_K_with_part_of_the_scattering_W_per_m_K": {"the change of mass alone": 407, "the change of the bonds alone": 185}, "other_conductivities_W_per_m_K": {"across c, at 300 K": {"pure": 438, "with_defects": 191}, "along c, at 300 K": {"pure": 360, "with_defects": 178}, "at 200 K": {"pure": 898, "with_defects": 326}, "at 400 K": {"pure": 260, "with_defects": 134}, "at 600 K": {"pure": 150, "with_defects": 90.7}, "with boundaries that limit free paths to 20 nm, at 300 K": {"pure": 32.1, "with_defects": 21.1}, "with boundaries that limit free paths to 100 nm, at 300 K": {"pure": 93.8, "with_defects": 42.4}, "with boundaries that limit free paths to 1000 nm, at 300 K": {"pure": 233, "with_defects": 86.3}}, "below_which_half_of_the_heat_is_carried_by_relaxation_times_at_300_K": {"frequency_THz": {"pure": 5.1}, "free_path_nm": {"pure": 700}}, "mean_scattering_rates_of_phonons_at_300_K_per_ns": {"2 THz": {"by_their_mass_alone": 0.0023, "in_the_pure_crystal": 1.9}, "3 THz": {"by_their_mass_alone": 0.011, "in_the_pure_crystal": 6.6}, "4 THz": {"by_their_mass_alone": 0.036, "in_the_pure_crystal": 6.6}, "6 THz": {"by_their_mass_alone": 0.19, "in_the_pure_crystal": 22}, "8 THz": {"by_their_mass_alone": 0.71, "in_the_pure_crystal": 30}, "12 THz": {"by_their_mass_alone": 1.4, "in_the_pure_crystal": 100}}}, "lowest_resonance": {"frequency_THz": 6.8}, "the_guest's_neighbours": [{"to": "1 C", "distance_Å": 2.02, "stretching_constant_eV_per_Å2": 2.6}, {"to": "2 C", "distance_Å": 2.03, "stretching_constant_eV_per_Å2": 2.3}, {"to": "2 Si", "distance_Å": 2.18, "stretching_constant_eV_per_Å2": 6.3}, {"to": "1 Si", "distance_Å": 2.19, "stretching_constant_eV_per_Å2": 5.9}, {"to": "3 Si", "distance_Å": 2.45, "stretching_constant_eV_per_Å2": 2.9}, {"to": "1 Si", "distance_Å": 2.71, "stretching_constant_eV_per_Å2": 1.2}], "C's_neighbours_in_the_pure_crystal": [{"to": "4 Si", "distance_Å": 1.89, "stretching_constant_eV_per_Å2": 10.1}], "principal_stiffnesses_against_moving_that_atom_alone_eV_per_Å2": {"Li": [5.9, 11.8, 11.8], "C in the pure crystal": [25.3, 25.3, 25.5]}}, "HSE06": {"mean_conductivity_at_300_K_without_free_carriers_W_per_m_K": {"pure": 454, "1e17 per cm³": 452, "1e18 per cm³": 442, "1e19 per cm³": 368, "1e20 per cm³": 197, "1e21 per cm³": 73.3}, "defects_per_cm3_that_lower_it_by": {"a tenth": 4.4e+18, "half": 6.7e+19}, "with_1e20_defects_per_cm3": {"fall_at_300_K_percent": 57, "added_thermal_resistivity_at_300_K_m_K_per_kW": 2.9, "conductivity_at_300_K_with_part_of_the_scattering_W_per_m_K": {"the change of mass alone": 448, "the change of the bonds alone": 195}, "other_conductivities_W_per_m_K": {"across c, at 300 K": {"pure": 482, "with_defects": 202}, "along c, at 300 K": {"pure": 396, "with_defects": 188}, "at 200 K": {"pure": 973, "with_defects": 336}, "at 400 K": {"pure": 287, "with_defects": 143}, "at 600 K": {"pure": 165, "with_defects": 97.5}, "with boundaries that limit free paths to 20 nm, at 300 K": {"pure": 33.0, "with_defects": 21.9}, "with boundaries that limit free paths to 100 nm, at 300 K": {"pure": 98.2, "with_defects": 44.1}, "with boundaries that limit free paths to 1000 nm, at 300 K": {"pure": 251, "with_defects": 89.6}}, "below_which_half_of_the_heat_is_carried_by_relaxation_times_at_300_K": {"frequency_THz": {"pure": 5.1}, "free_path_nm": {"pure": 820}}, "mean_scattering_rates_of_phonons_at_300_K_per_ns": {"2 THz": {"by_their_mass_alone": 0.0023, "in_the_pure_crystal": 1.8}, "3 THz": {"by_their_mass_alone": 0.011, "in_the_pure_crystal": 6.0}, "4 THz": {"by_their_mass_alone": 0.036, "in_the_pure_crystal": 5.9}, "6 THz": {"by_their_mass_alone": 0.19, "in_the_pure_crystal": 20}, "8 THz": {"by_their_mass_alone": 0.74, "in_the_pure_crystal": 30}, "12 THz": {"by_their_mass_alone": 1.4, "in_the_pure_crystal": 91}}}, "lowest_resonance": {"frequency_THz": 6.9}, "the_guest's_neighbours": [{"to": "1 C", "stretching_constant_eV_per_Å2": 3.0}, {"to": "2 C", "distance_Å": 2.03, "stretching_constant_eV_per_Å2": 2.1}, {"to": "2 Si", "distance_Å": 2.16, "stretching_constant_eV_per_Å2": 6.3}, {"to": "1 Si", "distance_Å": 2.19, "stretching_constant_eV_per_Å2": 5.8}, {"to": "3 Si", "distance_Å": 2.43, "stretching_constant_eV_per_Å2": 3.0}, {"to": "1 Si", "distance_Å": 2.75, "stretching_constant_eV_per_Å2": 1.1}], "C's_neighbours_in_the_pure_crystal": [{"to": "4 Si", "distance_Å": 1.88, "stretching_constant_eV_per_Å2": 10.6}], "principal_stiffnesses_against_moving_that_atom_alone_eV_per_Å2": {"Li": [5.7, 11.8, 11.8], "C in the pure crystal": [26.1, 26.1, 26.2]}}, "PBEsol": {"mean_conductivity_at_300_K_without_free_carriers_W_per_m_K": {"pure": 415, "1e17 per cm³": 413, "1e18 per cm³": 403, "1e19 per cm³": 332, "1e20 per cm³": 173, "1e21 per cm³": 63.5}, "defects_per_cm3_that_lower_it_by": {"a tenth": 4.1e+18, "half": 6e+19}, "with_1e20_defects_per_cm3": {"fall_at_300_K_percent": 58, "added_thermal_resistivity_at_300_K_m_K_per_kW": 3.4, "conductivity_at_300_K_with_part_of_the_scattering_W_per_m_K": {"the change of mass alone": 409, "the change of the bonds alone": 171}, "other_conductivities_W_per_m_K": {"across c, at 300 K": {"pure": 440, "with_defects": 176}, "along c, at 300 K": {"pure": 363, "with_defects": 166}, "at 200 K": {"pure": 888, "with_defects": 289}, "at 400 K": {"pure": 262, "with_defects": 127}, "at 600 K": {"pure": 151, "with_defects": 87.1}, "with boundaries that limit free paths to 20 nm, at 300 K": {"pure": 31.6, "with_defects": 20.9}, "with boundaries that limit free paths to 100 nm, at 300 K": {"pure": 92.0, "with_defects": 41.0}, "with boundaries that limit free paths to 1000 nm, at 300 K": {"pure": 230, "with_defects": 80.6}}, "below_which_half_of_the_heat_is_carried_by_relaxation_times_at_300_K": {"frequency_THz": {"pure": 4.9}, "free_path_nm": {"pure": 850}}, "mean_scattering_rates_of_phonons_at_300_K_per_ns": {"2 THz": {"by_their_mass_alone": 0.0026}, "3 THz": {"by_their_mass_alone": 0.013, "in_the_pure_crystal": 6.0}, "4 THz": {"by_their_mass_alone": 0.042, "in_the_pure_crystal": 5.8}, "6 THz": {"by_their_mass_alone": 0.23, "in_the_pure_crystal": 23}, "8 THz": {"by_their_mass_alone": 0.92, "in_the_pure_crystal": 35}, "12 THz": {"by_their_mass_alone": 1.3, "in_the_pure_crystal": 100}}}, "lowest_resonance": {"frequency_THz": 6.4}, "the_guest's_neighbours": [{"to": "1 C", "stretching_constant_eV_per_Å2": 3.0}, {"to": "2 C", "distance_Å": 2.03, "stretching_constant_eV_per_Å2": 2.2}, {"to": "2 Si", "distance_Å": 2.17, "stretching_constant_eV_per_Å2": 6.0}, {"to": "1 Si", "distance_Å": 2.2, "stretching_constant_eV_per_Å2": 5.5}, {"to": "3 Si", "distance_Å": 2.43, "stretching_constant_eV_per_Å2": 2.9}, {"to": "1 Si", "distance_Å": 2.81, "stretching_constant_eV_per_Å2": 0.8}], "C's_neighbours_in_the_pure_crystal": [{"to": "4 Si", "distance_Å": 1.89, "stretching_constant_eV_per_Å2": 10.2}], "principal_stiffnesses_against_moving_that_atom_alone_eV_per_Å2": {"Li": [5.6, 11.4, 11.4], "C in the pure crystal": [24.3, 24.3, 24.3]}}}, "structure": {"host": {"cell_in_Å": {"r²SCAN": {"a": 3.076, "c": 10.071}, "HSE06": {"a": 3.069, "c": 10.048}, "PBEsol": {"a": 3.079, "c": 10.08}}, "sites_in_r²SCAN": [["Si", "2a", 0.0, 0.0, 0.0], ["Si", "2b", 0.3333, 0.6667, 0.25], ["C", "2a", 0.0, 0.0, 0.1874], ["C", "2b", 0.3333, 0.6667, 0.4381]], "starting_structure": "a calculated one from the Alexandria database"}, "the_guest's_place_in_r²SCAN_as_fractions_of_the_cell": [0.742, 0.484, 0.14], "nearby_atoms_in_r²SCAN_in_Å_from_the_guest_with_x_along_a_and_y_in_the_plane_of_a_and_b": [["Li", 0.0, 0.0, 0.0], ["C", 0.0, -0.31, -2.0], ["C", 1.54, -1.23, 0.5], ["C", -1.54, -1.23, 0.5], ["Si", -1.66, 0.64, 1.25], ["Si", 1.66, 0.64, 1.25], ["Si", 0.0, 1.63, -1.47], ["Si", 1.56, -1.25, -1.41], ["Si", 0.0, -2.16, 1.15], ["Si", -1.56, -1.25, -1.41], ["Si", 0.0, 2.56, 0.88]]}, "notes": {"on all the methods": ["These values are for this defect alone, spread at random, with no clusters or precipitates. The higher concentrations may be far more than the crystal can dissolve.", "A charged defect comes with free carriers or with other defects that balance its charge, and their own scattering is left out, as is any heat that carriers conduct. For a shallow dopant, the free carriers can scatter more than the dopant does.", "The charge's pull on the ions is included only within the supercell. In 16 tests in r²SCAN, carrying it on to 11 Å by Coulomb's law typically raised the added resistivity by about 10% (from −4 to +21%), so it's probably a little low here, unless other charges screen that pull. The rates at the lowest frequencies typically rose by half, and at most nearly threefold, while some others fell. In 56 more tests it moved the lowest resonance by over 10% in about a tenth, and at most by a factor of two.", "In r²SCAN the guest has moved 1.5 Å off the site of the C that it replaces, so it isn't a plain substitution, and is more like an interstitial beside a vacancy.", "Spin–orbit coupling is left out.", "In r²SCAN, the added resistivity at 1e20 per cm³ changes by 2.6% without the finest mesh of wavevectors, by relaxation times, and by 5% if the second neighbours' own force constants come from the strain alone.", "In the small supercell, one k-point leaves a force of up to 0.42 eV/Å in r²SCAN on the structure that was relaxed with several. So the defect feels its periodic images strongly there, and the other methods' differences from r²SCAN are less sure.", "The pure crystal's own force constants and scattering rates were calculated once beforehand, in 392 core-hours, which the runs below leave out.", "VASP prints its BRMIX warning once in a charged cell's first, rough run, since that starts from neutral atoms' density. That one is harmless."], "on r²SCAN": ["Left free, it lost some of the symmetry of r²SCAN's structure in the small supercell, but gained only 4 meV by that. The single k-point lacks that symmetry too and is the likely cause, so it was relaxed again with the symmetry held, and that is the structure used."]}, "run_times": ["r²SCAN relaxation in VASP, 3 runs (72 to 256 atoms): 424 to 1,702 s each on 32 vCPUs (AMD EPYC, Intel Xeon).", "r²SCAN relaxation in VASP (72 atoms): 62 s on 16 vCPUs (AMD EPYC).", "r²SCAN force constants in VASP, 2 runs (72 atoms): 341 to 2,163 s each on 16 vCPUs (AMD EPYC, Intel Xeon).", "the change in the force constants, and the supercell's stability, 4 runs: 1 to 2 s each on 4 vCPUs (AMD EPYC, Intel Xeon).", "r²SCAN force constants in VASP, 8 runs (256 atoms): 1,274 to 3,045 s each on 32 vCPUs (AMD EPYC, Intel Xeon).", "the T-matrix, and the Boltzmann equation in phono3py, 3 runs: 253 to 385 s each on 16 vCPUs (AMD EPYC, Intel Xeon).", "the scattering's phase shifts, for any resonances, 3 runs: 59 to 89 s each on 16 vCPUs (AMD EPYC, Intel Xeon).", "HSE06 relaxation in VASP (72 atoms): 318 s on 16 vCPUs (AMD EPYC).", "HSE06 force constants in VASP, 2 runs (72 atoms): 1,187 to 3,133 s each on 16 vCPUs (AMD EPYC, Intel Xeon).", "PBEsol relaxation in VASP (72 atoms): 81 s on 16 vCPUs (AMD EPYC).", "PBEsol force constants in VASP (72 atoms): 556 s on 16 vCPUs (Intel Xeon)."]}